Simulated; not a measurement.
{"formula": "SnTaF7", "space_group": "P2_1/m", "property": "refractive index and optical absorption", "method": {"name": "r²SCAN by independent particles, moved to HSE06's gap, without excitons, local fields, phonons or spin–orbit coupling", "program": "dft", "known_error": "In our tests on 54 crystals with direct gaps over 1.2 eV, it missed the refractive index measured below the gap by 3% on average, while Abbe numbers were about a quarter too high, and absorption near the edge was often only half the measured."}, "notes": ["Local fields would lower the index and the absorption most for light polarised perpendicular to its layers. In our tests on four layered semiconductors, that index less the one within the layers was 0.2 to 0.6 too high, so a large birefringence may be half the real one, and a small one many times too small or of the wrong sign.", "The onsets share the error of HSE06's gap. We have no test on such crystals, and in our tests on other compounds of early transition metals HSE06 was usually wider than the measured gap, mostly an edge of absorption, by 0.4 to 1.0 eV.", "Coordinates of k are in the reciprocal axes of the conventional cell.", "The remaining notes are on the crystal's structure and ground state.", "The gap of a halide in r²SCAN is typically 25 to 35% too narrow, by our tests.", "With spin–orbit coupling a gap in r²SCAN is usually too narrow, so it needn't be nearer the real one than the gap without."], "caution": "Some of these results are doubtful; see the notes after them.", "structure": {"cell": {"a": 5.009, "b": 7.32, "c": 6.743, "beta": 92.66}, "sites": [["Sn", "2e", -0.0715, 0.25, 0.323], ["Ta", "2e", 0.4555, 0.25, 0.7972], ["F", "2e", 0.1607, 0.25, 0.9637], ["F", "2e", 0.5815, 0.25, 0.5115], ["F", "2e", 0.6205, 0.25, 0.0806], ["F", "4f", 0.2096, 0.0693, 0.6578], ["F", "4f", 0.3179, 0.545, 0.1981]], "relaxed_in": "r²SCAN", "starting_structure": "a calculated one from the Open Quantum Materials Database"}, "values": {"refractive_index_at_long_wavelengths": 1.71, "electronic_permittivity": 2.92, "refractive_index_at_589_nm": 1.74, "refractive_index_at_589_nm_by_polarisation": {"at 19° from c": 1.73, "at 17° from a": 1.74, "along b": 1.74}, "birefringence_at_long_wavelengths": 0.017, "birefringence_at_589_nm": 0.018, "abbe_number": 38, "onset_of_direct_absorption_at_1_per_μm_eV": 5.62, "onset_above_band_gap_eV": 0.05, "onset_of_direct_absorption_at_10_per_μm_eV": 5.68, "direct_absorption_at_589_nm_per_μm": 0, "efficiency_of_an_ideal_solar_cell_0.5_μm_thick_by_direct_absorption_percent": 0.0}, "ground_state": {"method": "r²SCAN", "program": "dft", "energy_above_hull_meV_per_atom": 0, "magnetic_order": "none"}, "notes_on_the_results": {"notes": ["Every transition is moved up by 0.96 eV, which makes the least direct gap 5.62 eV, as in HSE06. The band gap in HSE06 is 5.58 eV, and without phonons nothing is absorbed between the two.", "The transition across r²SCAN's least direct gap, at a point near k = (0.29, 0, −0.39), is weak: its Kane energy 2|p|²/m is 0.34 eV, as a mean over polarisations. The first transition at that point whose mean Kane energy is 1 eV or more lies 1.27 eV higher. But absorption is strong just above that gap, so the transition across the least direct gap doesn't describe the edge.", "The polarisations' onsets lie close together: their spread, from where one reaches 1 per μm to where all do, is 0.02 eV.", "Up to 13 eV, the mean ε₂, smoothed, has 5 peaks, of which the lowest in energy and the most prominent are 1.5 at 5.9 eV, 4.3 at 6.9 eV, 3.5 at 8.1 eV and 3.4 at 8.9 eV.", "Spin–orbit coupling, which is left out, narrows the least direct gap by 0.11 eV, and may move the onsets by as much.", "The remaining notes are on the crystal's structure and ground state.", "The crystal's relaxation moved far from the starting structure."]}, "run_times": {"this_property": ["HSE06 single point with band energies (18 atoms, 24 k-points, bands at 9 k-points): 29 s on 16 vCPUs (AMD EPYC).", "r²SCAN single point with independent-particle optics, 2 runs (18 atoms, 72 k-points): 26 s (1 k-point for the optics, 44 empty bands) and 5.5 min (64 empty bands) on 4 vCPUs (AMD EPYC).", "Together these used 32 vCPU-minutes."]}}